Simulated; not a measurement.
{"formula": "BaAlSi5O2N7", "space_group": "P1", "property": "refractive index and optical absorption", "method": {"name": "r²SCAN by independent particles, moved to HSE06's gap, without excitons, local fields, phonons or spin–orbit coupling", "program": "dft", "known_error": "In our tests on 54 crystals with direct gaps over 1.2 eV, it missed the refractive index measured below the gap by 3% on average, while Abbe numbers were about a quarter too high, and absorption near the edge was often only half the measured."}, "notes": ["Coordinates of k are in the reciprocal axes of the conventional cell.", "The remaining notes are on the crystal's structure and ground state.", "The gap in r²SCAN is typically 20 to 30% too narrow, by our tests."], "structure": {"cell": {"a": 4.897, "b": 6.78, "c": 6.821, "alpha": 74.51, "beta": 69.67, "gamma": 69.05}, "sites": [["Ba", "1a", 0, 0, 0], ["Al", "1a", 0.6222, 0.5063, 0.1564], ["Si", "1a", 0.1222, 0.3089, 0.3432], ["Si", "1a", 0.2879, 0.8325, 0.4861], ["Si", "1a", 0.3041, 0.4394, 0.8636], ["Si", "1a", 0.6166, 0.1175, 0.5443], ["Si", "1a", 0.792, 0.632, 0.6676], ["O", "1a", 0.4166, 0.7503, 0.2563], ["O", "1a", 0.8739, 0.4753, 0.4996], ["N", "1a", 0.0155, 0.0753, 0.4591], ["N", "1a", 0.0393, 0.4202, 0.1075], ["N", "1a", 0.115, 0.6594, 0.6928], ["N", "1a", 0.4388, 0.1998, 0.7807], ["N", "1a", 0.4883, 0.2759, 0.3293], ["N", "1a", 0.5721, 0.5298, 0.8965], ["N", "1a", 0.5716, 0.8688, 0.5577]], "relaxed_in": "r²SCAN", "starting_structure": "a calculated one from the Materials Project"}, "values": {"refractive_index_at_long_wavelengths": 1.9, "electronic_permittivity": 3.6, "refractive_index_at_589_nm": 1.93, "refractive_index_at_589_nm_by_polarisation": {"at 34° from c": 1.91, "at 56° from c": 1.92, "at 28° from a": 1.94}, "birefringence_at_long_wavelengths": 0.03, "birefringence_at_589_nm": 0.031, "abbe_number": 45, "onset_of_direct_absorption_at_1_per_μm_eV": 5.87, "onset_above_band_gap_eV": 0.61, "onset_of_direct_absorption_at_10_per_μm_eV": 6.13, "direct_absorption_at_589_nm_per_μm": 0, "efficiency_of_an_ideal_solar_cell_0.5_μm_thick_by_direct_absorption_percent": 0.0}, "ground_state": {"method": "r²SCAN", "program": "dft", "energy_above_hull_meV_per_atom": 0, "magnetic_order": "none"}, "notes_on_the_results": {"notes": ["Every transition is moved up by 0.83 eV, which makes the least direct gap 5.73 eV, as in HSE06. The band gap in HSE06 is 5.27 eV, and without phonons nothing is absorbed between the two.", "The transition across r²SCAN's least direct gap, at the zone-boundary point k = (0.5, 0.5, 0), is weak: its Kane energy 2|p|²/m is 0.13 eV, as a mean over polarisations. The first transition at that point whose mean Kane energy is 1 eV or more lies 0.35 eV higher.", "Some polarisation reaches 1 per μm at 5.83 eV, and at 5.93 eV all of them do, a spread of 0.09 eV. The first polarisation lies at 46° from b and the last at 17° from a, 88° apart.", "Up to 13 eV, the mean ε₂, smoothed, has a peak of 4.7 at 11.2 eV.", "The onsets share the error of HSE06's gap. In our tests on crystals other than halides to which it gave 4 to 6 eV, HSE06 missed 14 measured band gaps by 0.4 eV on average, nearly always too narrow, and 28 edges of absorption by as much, either way."]}, "run_times": {"this_property": ["HSE06 single point with band energies (16 atoms, 36 k-points, bands at 7 k-points): 27 s on 16 vCPUs (AMD EPYC).", "r²SCAN single point with independent-particle optics, 2 runs (16 atoms, 96 k-points): 33 s (1 k-point for the optics, 34 empty bands) and 32 min (50 empty bands) on 4 vCPUs (AMD EPYC).", "Together these used 2.3 vCPU-hours."]}}